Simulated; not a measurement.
{"formula": "SrAgZn", "space_group": "Imm2", "property": "surface energy and work function", "of": {"face": "(1 0 1)", "terminations": ["2 Zn, with 2 Ag at 1.33 Å beneath it as cut", "Sr, with Sr at 0.37 Å and 2 Ag at 1.55 Å beneath it as cut"]}, "method": {"name": "r²SCAN on a slab", "program": "dft", "known_error": "In our r²SCAN tests, work functions were 0.2 eV too low on average and up to 0.7 (37 faces of 16 crystals), and five elements' mean surface energies within 21% of measurement; compounds' are untested."}, "notes": ["The surface stress is rough: in our test on one face of a metal, it went from 0.8 to 1.9 N/m with the mesh and the thickness.", "The cut breaks 21.9 Sr–Zn (3.24 to 3.56 Å), 11.0 Sr–Ag (3.27 to 3.46 Å), 5.5 Ag–Zn (2.71 Å) and 2.7 Sr–Sr (4.02 Å) bonds per nm², for the two new faces together.", "The slab's two sides differ, so its energy and stress are their means, and any pair of numbers is in the order of the terminations.", "The slab is bare and stoichiometric. A learned potential (PET-OMat) chose its cut and starting positions, from which r²SCAN relaxed it, with its middle held. A reconstruction may have been missed, and no other thickness was tried."], "values": {"mean_surface_energy_J_per_m2": 0.82, "work_function_eV": [3.69, 2.62], "mean_tensile_surface_stress_averaged_over_directions_N_per_m": 0.3, "outer_atoms_move_out_from_slab_middle_A": [{"Zn": -0.26}, {"Sr": -0.06}]}, "structure": {"cell": {"a": 4.69, "b": 7.884, "c": 7.992}, "sites": [["Sr", "2a", 0, 0, 0], ["Sr", "2b", 0, 0.5, 0.0918], ["Ag", "4d", 0, 0.1989, 0.3838], ["Zn", "4d", 0, 0.3164, 0.7134]], "relaxed_in": "r²SCAN", "starting_structure": "a calculated one from the Open Quantum Materials Database", "slab": {"atoms": 24, "thickness_A": 16.2, "surface_cell": {"a": 6.08, "b": 6.08, "gamma": 99.2}}}, "ground_state": {"method": "r²SCAN", "program": "dft", "energy_above_hull_meV_per_atom": 11, "magnetic_order": "none"}, "notes_on_the_results": {"notes": ["Another cut of this face gives 0.82 J/m², as the mean of its two sides."]}, "run_times": {"this_property": ["The learned potential PET-OMat, first guess at the structure, which DFT may not use (6 atoms): 12 s on 4 vCPUs (AMD EPYC).", "The learned potential PET-OMat, screening and relaxations of candidate slabs, 3 runs (at most 112 atoms): from 36 s (1 face) to 2.3 min (12 faces) on 16 vCPUs, summing to 3.8 min.", "r²SCAN relaxation in a fixed cell, 6 runs (cell with vacuum): from 34 s (18 atoms, 64 k-points, 4 steps) to 3.8 min (48 atoms, 20 k-points, 6 steps) on 16 vCPUs (Intel Xeon), summing to 12 min.", "r²SCAN single point, 12 runs: from 23 s (6 atoms, 1,377 k-points) to 3.5 min (48 atoms, 45 k-points, cell with vacuum) on 16 vCPUs, summing to 17 min.", "Together these used 8.9 vCPU-hours.", "These runs were for 6 cuts of its faces together."]}}